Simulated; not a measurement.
{"formula": "SrRu4P12", "space_group": "Im-3", "property": "band gap", "method": {"name": "HSE06, without phonons or spin–orbit coupling", "program": "dft", "known_error": "In our tests HSE06 closed several narrow gaps, of up to 0.3 eV, and an optical one of 0.75 eV. A zero can also be false where the real crystal has a lower symmetry."}, "values": {"band_gap_eV": 0.0}, "structure": {"cell": {"a": 8.087}, "sites": [["Sr", "2a", 0, 0, 0], ["Ru", "8c", 0.25, 0.25, 0.25], ["P", "24g", 0, 0.1435, 0.3598]], "relaxed_in": "r²SCAN", "starting_structure": "a guess, made by putting other elements into another crystal's structure, and relaxing or resizing it with learned potentials"}, "ground_state": {"method": "r²SCAN", "program": "dft", "energy_above_hull_meV_per_atom": 15, "band_gap_eV": 0.0, "magnetic_order": "none"}, "run_times": {"this_property": ["HSE06 single point with band energies (17 atoms, 4×4×4 k-mesh, bands at 2 k-points): 26 s on 16 vCPUs (AMD EPYC)."]}}